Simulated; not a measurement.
{"formula": "Cs2AgMoCl6", "space_group": "R-3m", "property": "altermagnetism and spin splitting", "method": {"name": "r²SCAN+U+rVV10 (U = 2.7 eV on Mo)", "program": "dft", "known_error": "Its classing of a given order agreed with a second analysis for all 137 antiferromagnets in our tests, so it is as sure as the calculated order and structure."}, "notes": ["These values belong to the calculated collinear order, which may well not be the real one, and another order would have others.", "The remaining notes are on the crystal's structure and ground state.", "r²SCAN+U+rVV10 can choose the wrong magnetic order, or give one to a crystal that really has none."], "caution": "The crystal's structure or ground state is in some doubt; see the notes after the results.", "values": {"is_altermagnet": false, "largest_spin_moment_within_a_sphere_μB": 2.17}, "structure": {"cell": {"a": 7.293, "c": 36.751}, "sites": [["Cs", "6c", 0, 0, 0.1245], ["Cs", "6c", 0, 0, 0.2901], ["Ag", "6c", 0, 0, 0.4122], ["Mo", "3a", 0, 0, 0], ["Mo", "3b", 0, 0, 0.5], ["Cl", "18h", 0.1592, 0.8408, 0.039], ["Cl", "18h", 0.1621, 0.8379, 0.4615]], "relaxed_in": "r²SCAN+U+rVV10 (U = 2.7 eV on Mo)", "starting_structure": "a calculated one from the Alexandria database"}, "ground_state": {"method": "r²SCAN+U+rVV10", "program": "dft", "energy_above_hull_meV_per_atom": 0, "magnetic_order": "antiferromagnetic"}, "notes_on_the_results": {"notes": ["In the calculated order, spins are opposed in 2/3 of the Mo1–Mo1 pairs at 7.29 Å and in 2/3 of the Mo2–Mo2 pairs at 7.29 Å. An element's sites are numbered as they come in the structure. The real crystal's pattern can be another.", "It isn't an altermagnet, since a translation takes one spin's atoms to the other's, which makes the two spins' bands the same at every k-point. None of the orders that were searched is one.", "The remaining notes are on the crystal's structure and ground state.", "The spins lie 7.3 Å or more apart and hardly couple, so they would be paramagnetic at all but the lowest temperatures.", "The gap in r²SCAN+U+rVV10 may be too narrow, but a U on Mo or W can also open a gap in a crystal that is really a metal."]}}